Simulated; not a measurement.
{"formula": "Mn6Si2B", "space_group": "P-62m", "property": "orbital make-up of the electronic states", "method": {"name": "r²SCAN, with Löwdin's projections of the states", "program": "our DFT code", "known_error": "In our tests on 61 crystals, our DFT code and VASP agreed within 0.05 eV on a centre and 1 point on a share nine times in ten, but another choice of orbitals often changes a share by 10 to 60% of itself, and typically moves a centre by 0.1 eV, or by 0.3 for an early metal's d and 0.7 for a metal's p."}, "notes": ["Our DFT code projects the states on free atoms' orbitals, made orthogonal by Löwdin's method, and our own script averages over energy, so counts and shares are approximate.", "A shell's centre is the mean energy of the middle 80% of its filled states, over all its element's atoms, and its marks are the means around their 10% and 90% points. Its count includes its share of the bonds, so a formally empty shell has one too.", "Energies are from the Fermi level, and states are counted down to −12 eV, or −17 for Si 3p and B 2p. A shell may have gaps between its marks, so its centre is a mean and needn't be a level. Weight in a distant band can pull a mark far out, and the centre too.", "Densities of states are of both spins, and are converged to about 5%, except beside narrow peaks and in dips. Those at the Fermi level are averaged over about 0.1 eV, so beside a steep edge they take in its tail.", "The rest of the states lies in shells that aren't named, such as most elements' outer s, or in no orbital, as between the atoms. Most metals' empty p shells aren't projected on, so their neighbours' counts and shares take in part of that weight.", "The remaining notes are on the crystal's structure and ground state.", "r²SCAN can give a metal moments that are too large, or that the real one lacks, and can choose the wrong order.", "r²SCAN's large moments on Mn made several metals' volumes over 5% too large in our tests."], "structure": {"cell": {"a": 6.371, "c": 3.061}, "sites": [["Mn", "3f", 0.2411, 0, 0], ["Mn", "3g", 0.6031, 0, 0.5], ["Si", "2c", "1/3", "2/3", 0], ["B", "1b", 0, 0, 0.5]], "relaxed_in": "r²SCAN", "starting_structure": "a calculated one from the Alexandria database"}, "values": {"filled_shells": {"Mn 3d": {"electrons_per_atom": 5.8, "centre_eV": -2.23, "lower_mark_eV": -4.5, "upper_mark_eV": -0.6}, "Si 3p": {"electrons_per_atom": 3.2, "centre_eV": -3.99, "lower_mark_eV": -6.6, "upper_mark_eV": -1.5}, "B 2p": {"electrons_per_atom": 2.9, "centre_eV": -3.6, "lower_mark_eV": -5.7, "upper_mark_eV": -1.6}}, "states_at_the_fermi_level_per_eV_per_atom": 0.44, "mean_states_per_eV_per_atom_in_ranges_from_the_fermi_level": {"−1.5 to 0 eV": 1.11, "−0.3 to 0 eV": 0.56, "0 to 0.3 eV": 0.38, "0 to 1.5 eV": 0.48}, "shares_at_the_fermi_level_percent": {"Mn 3d": 75, "Si 3p": 10, "B 2p": 4, "the rest": 11}, "states_at_the_fermi_level_per_eV_per_atom_of_its_element": {"Mn 3d": 0.5, "Si 3p": 0.2, "B 2p": 0.16}}, "ground_state": {"method": "r²SCAN", "program": "our DFT code", "energy_above_hull_meV_per_atom": 38, "magnetic_order": "ferromagnetic"}, "notes_on_the_results": {"notes": ["Within 1.5 eV of the Fermi level the density of states, per eV and atom and averaged over about 0.1 eV, is highest (1.68) at −1.35 eV. It stays above half of that from −1.78 to −0.38 eV. Within 1.5 eV of the Fermi level it is lowest (0.30) at +0.45 eV."]}, "run_times": {"this_property": ["Our DFT code, r²SCAN single point with density of states (9 atoms, 588 k-points, 3,024-point k-mesh for the density of states, spin-polarised): 41 s on 16 vCPUs (AMD EPYC)."]}}